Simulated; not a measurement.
{"formula": "La3Fe2Ru4", "space_group": "P-1", "property": "Bader charges", "method": {"name": "r²SCAN, with Bader's analysis of the density", "program": "our DFT code", "known_error": "In our tests on over 100 crystals, our DFT code's and VASP's mean charges of an element differed by 0.01 e in the median, and by about 0.3 e at most, in perchlorates, where our DFT code's match a calculation with all the electrons."}, "notes": ["Sites are numbered by element in the order of the structure's list, and are given only where an element's atoms differ by 0.05 e or more.", "A Bader charge is not an oxidation state: in a salt it's usually smaller, and in an alloy it also counts how the atoms share the space.", "Our own script averages the atoms' charges, and gives any maximum of the density on a bond between two like atoms of a non-metal or metalloid to those atoms.", "Electrons between the atoms, as in an electride, count as an atom's unless the density has a maximum there.", "The remaining notes are on the crystal's structure and ground state.", "r²SCAN puts the magnetic metals Cr, Fe and Co too low in energy beside many of their compounds, so one that has been made can seem unstable, most of all where that element is among its competing phases.", "r²SCAN can give a metal moments that are too large, or that the real one lacks, and can choose the wrong order."], "caution": "The crystal's structure or ground state is in some doubt; see the notes after the results.", "values": {"mean_charges_e": {"La": 1.2, "Fe": 0.0, "Ru": -0.9}, "charges_of_unlike_sites_e": {"Fe1": -0.06, "Fe2": -0.08, "Fe3": 0.07, "Ru1": -1.0, "Ru2": -0.88, "Ru3": -0.83, "Ru4": -0.97, "Ru5": -0.84}, "mean_basin_volumes_Å3": {"La": 19.7, "Fe": 14.3, "Ru": 19.9}}, "structure": {"cell": {"a": 5.213, "b": 5.284, "c": 13.805, "alpha": 85.31, "beta": 86.78, "gamma": 62.04}, "sites": [["La", "2i", 0.1437, 0.1688, 0.21], ["La", "2i", 0.166, 0.1707, 0.4585], ["La", "2i", 0.4893, 0.4987, 0.1263], ["Fe", "1a", 0, 0, 0], ["Fe", "1d", 0.5, 0, 0], ["Fe", "2i", 0.3475, 0.3308, 0.6665], ["Ru", "1c", 0, 0.5, 0], ["Ru", "1h", 0.5, 0.5, 0.5], ["Ru", "2i", 0.1512, 0.6705, 0.3317], ["Ru", "2i", 0.1961, 0.1531, 0.8392], ["Ru", "2i", 0.3454, 0.8322, 0.6663]], "relaxed_in": "r²SCAN", "starting_structure": "a guess, made by putting other elements into another crystal's structure, and relaxing or resizing it with learned potentials"}, "ground_state": {"method": "r²SCAN", "program": "our DFT code", "energy_above_hull_meV_per_atom": 75, "magnetic_order": "antiferromagnetic", "kind_of_order_is_decided_in_this_method": false}, "notes_on_the_results": {"notes": ["The remaining notes are on the crystal's structure and ground state.", "The magnetic order is undecided, since the lowest states are too close to rank with confidence."]}, "run_times": {"this_property": ["Our DFT code, r²SCAN single point with Bader charges (36 atoms, 144 k-points, spin-polarised): 11 min on 16 vCPUs (Intel Xeon)."]}}